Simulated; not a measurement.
{"formula": "GdRu2P2", "space_group": "I4/mmm", "property": "electric field gradients and quadrupole couplings", "method": {"name": "r²SCAN", "program": "dft", "known_error": "In our tests on 74 crystals, none a known magnet or with a U, 83 quadrupole couplings lay typically 10% from the measured ones, but small ones can be far off, and in four salts with nearly degenerate d orbitals Fe's Mössbauer splittings were mostly 1.6 to 3 times too large."}, "notes": ["The gradients are for atoms at rest. Vzz is the tensor's principal value of largest size. A coupling is the size of eQVzz/h, for the isotope's tabulated quadrupole moment Q (Stone, IAEA, INDC(NDS)-0833, 2021).", "Spin–orbit coupling is left out, which can move the gradients at and beside Gd. In our tests it moved some heavy elements' by next to nothing, and Bi's in Bi₂Se₃ by over half.", "The gradient at Gd is less sure than the known error says: in our tests on three metals, Gd's was 0.4 to 1.6 times the measured one.", "The gradients are those of the magnetic state, whose order, uneven filling of the orbitals or slight distortion can give a site a gradient or an asymmetry that the structure's symmetry forbids. Where it makes a site's atoms differ, the largest is given. An NQR line leaves out the hyperfine field of that order, which would split it.", "The remaining notes are on the crystal's structure and ground state.", "r²SCAN can choose the wrong magnetic order in a metal."], "caution": "Some of these results are doubtful; see the notes after them.", "structure": {"cell": {"a": 4.037, "c": 9.676}, "sites": [["Gd", "2a", 0, 0, 0], ["Ru", "4d", 0, 0.5, 0.25], ["P", "4e", 0, 0, 0.3724]], "relaxed_in": "r²SCAN", "starting_structure": "a calculated one from the Materials Project"}, "values": {"sites": {"Gd": {"Vzz_1e21_V_per_m2": -7.42, "asymmetry": 0.0, "Vzz_axis": "along c", "isotope": "155Gd", "quadrupole_coupling_size_MHz": 228, "highest_NQR_line_MHz": 114}, "Ru": {"Vzz_1e21_V_per_m2": 0.49, "asymmetry": 0.0, "isotope": "101Ru", "quadrupole_coupling_size_MHz": 5.42, "highest_NQR_line_MHz": 1.63}, "P": {"Vzz_1e21_V_per_m2": 4.3, "asymmetry": 0.0}}}, "ground_state": {"method": "r²SCAN", "program": "dft", "energy_above_hull_meV_per_atom": 0, "magnetic_order": "antiferromagnetic"}, "notes_on_the_results": {"notes": ["At Ru and P, a coarser mesh of k-points may change the gradient by up to a quarter, or by 0.04 × 10²¹ V/m² where it is small."]}, "run_times": {"this_property": ["r²SCAN single point with electric field gradients, 2 runs (10 atoms, spin-polarised): 28 s (1,152 k-points) and 38 s (2,400 k-points) on 16 vCPUs (AMD EPYC)."]}}